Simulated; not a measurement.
{"formula": "CaAgSbTe3", "space_group": "P2_1/m", "property": "band gap under pressure", "method": {"name": "r²SCAN+rVV10, from cells of slightly less and more volume with the shape and atoms relaxed, at 0 K", "program": "dft", "known_error": "In our tests of r²SCAN on nine mostly stiff crystals without moments, the gap's dE/d ln V was on average 1.0 eV from the measured one and its dE/dP 7 meV per GPa, though a soft crystal's error per GPa can be many times that."}, "notes": ["The slopes leave out spin–orbit coupling, which can change them.", "The remaining notes are on the crystal's structure and ground state.", "r²SCAN+rVV10 puts Cu's and Ag's filled d levels too high, so such a compound's gap is typically 0.6 to 1.1 eV too narrow, and can close.", "With spin–orbit coupling a gap in r²SCAN+rVV10 is usually too narrow, so it needn't be nearer the real one than the gap without."], "values": {"gap_slope_with_pressure_meV_per_GPa": 53.7, "gap_slope_with_log_volume_eV": -1.97, "least_direct_gap_slope_with_log_volume_eV": -3.0, "hydrostatic_bulk_modulus_GPa": 36.6}, "structure": {"cell": {"a": 8.771, "b": 4.334, "c": 9.632, "beta": 102}, "sites": [["Ag", "2e", 0.0758, 0.25, 0.0797], ["Ca", "2e", 0.1802, 0.25, 0.7575], ["Sb", "2e", 0.6698, 0.25, 0.6532], ["Te", "2e", 0.0972, 0.25, 0.3831], ["Te", "2e", 0.5792, 0.25, 0.3379], ["Te", "2e", 0.7372, 0.25, 0.9901]], "relaxed_in": "r²SCAN+rVV10", "starting_structure": "a calculated one from the Alexandria database"}, "ground_state": {"method": "r²SCAN+rVV10", "program": "dft", "energy_above_hull_meV_per_atom": 73, "band_gap_eV": 0.91, "band_gap_with_spin_orbit_eV": 0.69, "magnetic_order": "none"}, "notes_on_the_results": {"notes": ["With 2% less and more volume (steps of 0.02 in ln V), and the shape and atoms relaxed, the pressure changes by +0.77 and −0.69 GPa, which is a bulk modulus of 36.6 GPa. Each 1% of volume changes a by 0.66%, b by 0.23% and c by 0.11%, and the angles too.", "The r²SCAN+rVV10 gap changes by +36 meV when squeezed and by −42 meV when stretched, so dE/d ln V is −1.97 eV and dE/dP is 53.7 meV per GPa.", "The least direct gap changes by +62 meV when squeezed and by −58 meV when stretched, so its dE/d ln V is −3.00 eV and its dE/dP is 82.0 meV per GPa."]}, "run_times": {"this_property": ["r²SCAN+rVV10 relaxation in a fixed cell, 9 runs (12 atoms, 120 k-points): from 17 s (4 steps) to 61 s (6 steps) on 16 vCPUs, summing to 4.8 min.", "r²SCAN+rVV10 single point with band energies, 3 runs (12 atoms, 72 k-points): from 9 s to 21 s (both of those: bands at 47 k-points) on 16 vCPUs, summing to 45 s.", "Together these used 89 vCPU-minutes."]}}